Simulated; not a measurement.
{"formula": "Sr2GeO4", "space_group": "Ama2", "property": "electric field gradients and quadrupole couplings", "method": {"name": "r²SCAN", "program": "dft", "known_error": "In our tests on 74 crystals, 83 quadrupole couplings of various elements lay typically 10% from the measured ones, and within 25% four times in five, though small ones can be far off."}, "notes": ["The gradients are for atoms at rest. Vzz is the tensor's principal value of largest size. A coupling is the size of eQVzz/h, for the isotope's tabulated quadrupole moment Q (Stone, IAEA, INDC(NDS)-0833, 2021). A site's number counts its element's sites in the structure's order.", "The remaining notes are on the crystal's structure and ground state.", "The gap in r²SCAN is typically 20 to 30% too narrow, by our tests."], "caution": "Some of these results are doubtful; see the notes after them.", "values": {"sites": {"Sr1": {"Vzz_1e21_V_per_m2": -12.0, "asymmetry": 0.36, "isotope": "87Sr", "quadrupole_coupling_size_MHz": 88.6, "highest_NQR_line_MHz": 14.6}, "Sr2": {"Vzz_1e21_V_per_m2": -9.84, "asymmetry": 0.36, "isotope": "87Sr", "quadrupole_coupling_size_MHz": 72.6, "highest_NQR_line_MHz": 12.0}, "Ge": {"Vzz_1e21_V_per_m2": 1.4, "asymmetry": 0.97, "isotope": "73Ge", "quadrupole_coupling_size_MHz": 6.66, "highest_NQR_line_MHz": 1.02}, "O1": {"Vzz_1e21_V_per_m2": 9.33, "asymmetry": 0.15, "Vzz_axis": "towards a neighbouring Ge", "isotope": "17O", "quadrupole_coupling_size_MHz": 5.77, "highest_NQR_line_MHz": 1.72}, "O2": {"Vzz_1e21_V_per_m2": 7.69, "asymmetry": 0.17, "Vzz_axis": "towards a neighbouring Ge", "isotope": "17O", "quadrupole_coupling_size_MHz": 4.76, "highest_NQR_line_MHz": 1.42}, "O3": {"Vzz_1e21_V_per_m2": 7.28, "asymmetry": 0.05, "Vzz_axis": "towards a neighbouring Ge", "isotope": "17O", "quadrupole_coupling_size_MHz": 4.51, "highest_NQR_line_MHz": 1.35}}}, "structure": {"cell": {"a": 7.916, "b": 9.329, "c": 5.881}, "sites": [["Sr", "4a", 0, 0, 0], ["Sr", "4b", 0.25, 0.1704, 0.4978], ["Ge", "4b", 0.25, 0.3047, 0.0073], ["O", "4b", 0.25, 0.1306, 0.8932], ["O", "4b", 0.25, 0.4311, 0.7821], ["O", "8c", 0.0717, 0.3143, 0.1867]], "relaxed_in": "r²SCAN", "starting_structure": "a calculated one from the Open Quantum Materials Database"}, "ground_state": {"method": "r²SCAN", "program": "dft", "energy_above_hull_meV_per_atom": 58, "magnetic_order": "none"}, "notes_on_the_results": {"notes": ["By Löwdin's projections, O1's p orbital along the axis of Vzz holds 1.54 electrons, and the two across it 1.75 each on average; O2's p orbital along the axis of Vzz holds 1.54 electrons, and the two across it 1.75 each on average; O3's p orbital along the axis of Vzz holds 1.55 electrons, and the two across it 1.74 each on average. These counts move charge from anions to cations, so they compare only between sites with like neighbours, and to about 0.03 electron. In our tests such counts followed large changes of a gradient, but not always those of about 10%.", "Where the asymmetry is near 1, Vzz's sign and axis say little.", "The remaining notes are on the crystal's structure and ground state.", "The crystal lies 58 meV per atom above another structure of this formula, one from the Materials Project in space group Pna2_1."]}, "run_times": {"this_property": ["r²SCAN single point with electric field gradients (14 atoms, 180 k-points): 22 s on 4 vCPUs (AMD EPYC).", "r²SCAN single point (14 atoms, 180 k-points): 24 s on 4 vCPUs (AMD EPYC).", "Together these used 3.1 vCPU-minutes."]}}